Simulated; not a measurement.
{"formula": "Eu4AsSe3", "space_group": "I4/mmm", "property": "relaxed structure and formation energy", "method": {"name": "r²SCAN+rVV10", "program": "dft"}, "notes": ["A learned potential took the relaxation's first steps, and DFT finished it. No distortion of lower symmetry was looked for, except any that an order of spins or orbitals brings, so the crystal may be unstable against one.", "The hull is built from a list of measured and predicted phases of these elements, in the same method. Most of those were relaxed by a learned potential and then loosely by DFT, which in a few left the potential's cell as it was.", "The states at the Fermi level are averaged over about 0.1 eV.", "A label such as Eu1 counts that element's sites, in the structure's order.", "Our list of phases has no other structure of this formula, so none was compared.", "r²SCAN can make the volume of a compound of divalent Eu 5% too small."], "caution": "Some of these results are doubtful; see the notes after them.", "values": {"formation_energy_eV_per_atom": -2.147, "energy_above_hull_meV_per_atom": 0, "cohesive_energy_eV_per_atom": 4.74, "band_gap_eV": 0.0, "states_at_fermi_level_per_eV_per_atom": 1.16, "unenhanced_sommerfeld_coefficient_mJ_per_K2_per_mol_of_atoms": 2.74, "density_g_per_cm3": 6.85, "volume_Å3_per_atom": 27.85, "magnetic_order": "ferromagnetic", "kind_of_order_is_decided_in_this_method": true, "net_moment_μB_per_formula_unit": 27.0, "dimensions_of_bonding": 3, "is_polar": false, "nearest_neighbours_Å": {"Eu–As": 2.99, "Eu–Se": 3.03}, "neighbours": {"Eu1": "2 As at 3.03 Å and 4 Se at 3.03 Å [EuAs₂Se₄ octahedron]", "Eu2": "1 As at 2.99 Å and 5 Se (4 at 3.03 and 1 at 3.08 Å) [EuAsSe₅ octahedron]", "As": "6 Eu (2 at 2.99 and 4 at 3.03 Å)", "Se1": "6 Eu (4 at 3.03 and 2 at 3.08 Å)", "Se2": "6 Eu at 3.03 Å"}, "lowest_mixture_of_other_formulas": [{"formula": "Eu5AsSe4", "space_group": "I4/m", "share_of_atoms": 0.625, "formation_energy_eV_per_atom": -2.194, "structure_is_by_analogy": true}, {"formula": "Eu3AsSe2", "space_group": "Immm", "share_of_atoms": 0.375, "formation_energy_eV_per_atom": -2.067, "structure_is_by_analogy": true}], "energy_above_that_mixture_meV_per_atom": -1}, "structure": {"cell": {"a": 6.061, "c": 12.13}, "sites": [["Eu", "4c", 0, 0.5, 0], ["Eu", "4e", 0, 0, 0.2464], ["As", "2a", 0, 0, 0], ["Se", "2b", 0, 0, 0.5], ["Se", "4d", 0, 0.5, 0.25]], "relaxed_in": "r²SCAN+rVV10", "before_relaxation": {"source": "a calculated one from the Alexandria database", "space_group": "I4/mmm", "cell": {"a": 6.115, "c": 12.283}, "sites": [["Eu", "4c", 0, 0.5, 0], ["Eu", "4e", 0, 0, 0.2465], ["As", "2a", 0, 0, 0], ["Se", "2b", 0, 0, 0.5], ["Se", "4d", 0, 0.5, 0.25]]}}, "notes_on_the_results": {"notes": ["Through its 2 As and 4 Se, Eu1 shares edges with 12 Eu, and corners with 6 Eu (Eu–Se/As–Eu 180°). Through its 1 As and 5 Se, Eu2 shares edges with 12 Eu, and corners with 6 Eu (Eu–As/Se–Eu 178 to 180°).", "The formation energy is relative to distorted bcc Eu (antiferromagnetic in r²SCAN+rVV10), grey As and trigonal Se.", "The relaxed crystal is itself among the listed phases, one built by analogy with a form of Y₄AsSe₃.", "It has no gap, as the valence and conduction bands overlap, by at least 0.64 eV. r²SCAN puts europium's filled 4f states too high, which often closes a gap, and then makes its magnetic order unreliable. In that functional the crystal's electrons nearly fill whole bands, so the real one may well be a semiconductor.", "r²SCAN+rVV10 can choose the wrong magnetic order in a metal."], "on_the_method": {"known_error": "On compounds with a large volume per atom in our tests, it missed measured formation enthalpies by 0.06 eV per atom and volumes by 1.7% on average. Its competing phases and elements may have used any of our builds. Put on one zero, their energies agreed within 0.13 meV per atom in nine of ten, but about one magnetic run in fifty ended in another state."}}, "run_times": {"relaxation_and_ground_state": ["The learned potential PET-OMat, first guess at the structure, which DFT may not use (8 atoms): 7 s on 4 vCPUs (Intel Xeon).", "r²SCAN+rVV10 single point, 4 runs (8 atoms, spin-polarised): from 18 s (128 k-points, light settings) to 34 s (147 k-points, light settings) on 4 vCPUs (Intel Xeon), summing to 1.8 min.", "r²SCAN+rVV10 single point, 10 runs (spin-polarised): from 15 s (16 atoms, 64 k-points, light settings) to 2.1 min (32 atoms, 108 k-points) on 16 vCPUs, summing to 5.8 min.", "r²SCAN+rVV10 relaxation, 3 runs (spin-polarised, 4 steps): from 17 s (8 atoms, 200 k-points) to 3.1 min (32 atoms, 108 k-points) on 16 vCPUs, summing to 4.0 min.", "r²SCAN+rVV10 single point, 2 runs (8 atoms, 147 k-points, spin-polarised, light settings): 2.5 to 4.9 min each on 4 vCPUs (Intel Xeon).", "r²SCAN+rVV10 single point, 3 runs (16 atoms, 64 k-points, spin-polarised, light settings): 32 to 61 s each on 16 vCPUs (Intel Xeon), summing to 2.5 min.", "r²SCAN+rVV10 single point with band energies, 2 runs (8 atoms, 432 k-points, spin-polarised): 16 s (bands at 16 k-points) and 41 s (bands at 112 k-points) on 16 vCPUs (Intel Xeon).", "Together these used 4.1 vCPU-hours."]}}